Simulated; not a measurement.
{"step": "a step that breaks N4–H287 and forms N4–H286, which the search gave in place of N• + H₂ → N–H + H", "site": "a dangling bond on N, backed by three Ga", "place": "1.1 Å into the GaN from interface 2, the N face, (000-1), of GaN under Al₂O₃", "stack": "Al₂O₃ on GaN(0001)", "model": "The clean cell has 285 atoms and is 11.5 × 11.5 Å in the plane. It repeats 13 Å of GaN and 11 Å of amorphous Al₂O₃, with no vacuum. The cell is a periodic stack of 13 Å of GaN(0001), at its own r²SCAN lattice in the plane, and 11 Å of amorphous Al₂O₃, of about 3.2 g/cm³. The channel's two faces have 14 Ga–O, 12 N–Al, 3 N–H and 1 Ga–H bonds. The film has just enough oxygen to close every shell. The learned potentials NEP89 and PET-MAD melted the film and cooled it over about 110 ps, with restraints that kept the faces' chosen bonds, the layers and a small dipole, and hindered its crystallising. It was chosen from several such quenches for a clean gap and a weak field in the channel, in r²SCAN. r²SCAN made and undid 24 defects in it, to let it settle, and relaxed its atoms and its period. A real interface has many local structures, and this is only one model. The disorder of so small a cell leaves a built-in field of about 0.9 V/nm in the film, in HSE06, which shifts its levels with depth. The Al₂O₃ has partly ordered, following the crystal, with its O in five planes, so it is no true glass, though its band edges are taken as the glass's.", "method": "Plane-wave PAW DFT in our DFT code, with waves that fade out about a cutoff of 510 eV and end at 561, the one k-point (¼, ¼, ¼) and 0.01 eV of Gaussian smearing. A model of springs sketched routes for this step, with its possible partners and the sides from which they meet. PET-MAD and another learned potential followed those, and proposed 4 routes. The meta-GGA r²SCAN took a single point at each one's top, and relaxed the ends of each, with all atoms free in a fixed lattice. It ran a climbing-image nudged elastic band of five inner images on 2 of them, and the one with about the lowest top is given, with a preference for the named bonds and for low ends. The screened hybrid HSE06 then relaxed that route's ends and band again. The values in the double range-separated hybrid HISS and the long-range corrected hybrid LC-ωPBE are single points on HSE06's structures. The values in r²SCAN+rVV10 and the GGA RPBE are single points on r²SCAN's structures. The periodic images of each stage's fitted dipole are removed by this study's own model of layered dielectrics. Every functional's start, top and end were solved with a search for lower electronic states. This is one step at one site of one model, and another mechanism can be lower. The energies have no vibrations, tunnelling or temperature.", "known_errors": "Against 10 measured activation energies of H₂'s reaction with dangling bonds and of the H's loss, with zero-point terms, HSE06 was 0.35 eV off on average (16% of their size). That missed our marks, but beat predicting no change between like cases. The others' mean misses were: HISS 0.36 eV (17%), r²SCAN 0.39 eV (18%). At the Si and Ge of a channel, its barriers counted from H₂ in the gas were on average 0.33 eV too low (21%), and its energies to free an H atom 0.48 eV too high (18%). Some of the measured barriers count from H₂ dissolved in the oxide, which could move that first error by 0.1 eV (6%) either way. Those are all in Si, SiGe, SiC or SiO₂, and no other material's, passivant's or step's energy was checked. In 162 cases drawn at random, a wider search from another seed found a top over 0.1 eV lower in r²SCAN for 11, by up to 1.05 eV (65% of its barrier). In 124 cases, VASP's r²SCAN barrier on the same structures differed by 0.01 eV on average (0.9%). A site alone was relaxed once from the clean stack's structure, with no search for lower forms. ", "notes": ["The path was begun for the named step, so a more direct one between these ends can be much lower.", "In HSE06 and r²SCAN the step between the relaxed ends differs from its name, as H286–H287 is parted at both ends."], "conventions": "The reaction energy is the end's less the start's. Each is this route's own local minimum, with the reactants or the products side by side, and their lowest form can lie well under it. Atoms keep their numbers in the clean stack, but for added ones and the site's own H, which follow those, and z runs across the layers. Each near atom is given in one periodic image, so a bond may cross the cell's edge. An IAO charge is an atom's charge in our DFT code's intrinsic atomic orbitals.", "bonds_in_HSE06": {"broken": ["N4–H287"], "formed": ["N4–H286"]}, "reverse_barrier_eV": {"HSE06": 0.6, "HISS": 0.56, "LC-ωPBE": 0.66, "r²SCAN": 0.54, "r²SCAN+rVV10": 0.54, "RPBE": 0.53}, "reaction_energy_between_the_separated_parts_eV": {"HSE06": -0.29, "HISS": -0.31, "LC-ωPBE": -0.38, "r²SCAN": -0.09, "r²SCAN+rVV10": -0.14, "RPBE": 0.02}, "agreement_of_the_functionals": {"spread_of_the_barrier": "0.13 eV, or 22% of HSE06's barrier", "all_give_the_reaction_energy_one_sign": true}, "paths": {"HSE06": {"distance_along_it_angstrom": [0.0, 0.44, 0.94, 1.41, 1.96, 2.43, 2.99], "uncorrected_energy_eV": [0.0, 0.26, 0.54, 0.6, 0.53, 0.08, 0.0], "lengths_angstrom": {"N4–H286": [2.44, 2.16, 2.32, 2.09, 1.62, 1.06, 1.03], "N4–H287": [1.03, 1.19, 1.79, 2.13, 2.3, 2.24, 2.45], "H286–H287": [1.45, 0.99, 0.75, 0.74, 0.77, 1.19, 1.45]}}, "r²SCAN": {"distance_along_it_angstrom": [0.0, 0.39, 0.91, 1.35, 1.84, 2.37, 2.83], "uncorrected_energy_eV": [0.0, 0.23, 0.48, 0.54, 0.48, 0.08, 0.0], "lengths_angstrom": {"N4–H286": [2.41, 2.17, 2.33, 2.11, 1.7, 1.08, 1.04], "N4–H287": [1.04, 1.22, 1.82, 2.15, 2.32, 2.22, 2.4], "H286–H287": [1.39, 0.97, 0.75, 0.74, 0.76, 1.15, 1.39]}}}, "hydrogen's_vibrations_in_r²SCAN": {"moving_atoms_with_all_others_held": ["H286", "H287"], "harmonic_modes_per_cm": {"start": [316, 539, 776, 975, 997, 2903], "top": ["327i", 392, 494, 638, 677, 4309], "end": [321, 538, 778, 977, 998, 2893], "H₂ in the gas": [4437]}, "zero_point_energy_to_add_eV": {"barrier": {"H": 0.0, "D": 0.0}, "reverse_barrier": {"H": 0.0, "D": 0.0}, "reaction_energy": {"H": 0.0, "D": 0.0}}}, "electrons_in_HSE06": {"gap of GaN, eV": 3.21, "start": {"iao_charges": {"H286": 0.04, "H287": 0.27, "N4": -0.81}, "hirshfeld_spins": {"H286": 0.51, "O245": 0.08}, "localised orbitals over the valence edge of GaN": [{"eV": -0.19, "spin": "up", "filling": 1.0, "largest_shares": {"H286": 0.37, "O245": 0.1, "O205": 0.06, "N4": 0.06}}, {"eV": 3.74, "spin": "down", "filling": 0.0, "largest_shares": {"H286": 0.38, "H287": 0.07}}]}, "top": {"iao_charges": {"H286": 0.01, "H287": 0.06, "N4": -0.6}, "hirshfeld_spins": {"N4": 0.72}, "localised orbitals over the valence edge of GaN": [{"eV": 2.51, "spin": "down", "filling": 0.0, "largest_shares": {"N4": 0.62}}]}, "end": {"iao_charges": {"H286": 0.27, "H287": 0.04, "N4": -0.81}, "hirshfeld_spins": {"H287": 0.51, "O245": 0.08}, "localised orbitals over the valence edge of GaN": [{"eV": -0.18, "spin": "up", "filling": 1.0, "largest_shares": {"H287": 0.39, "O245": 0.1, "O205": 0.07, "N4": 0.06}}, {"eV": 3.74, "spin": "down", "filling": 0.0, "largest_shares": {"H287": 0.38, "H286": 0.07}}]}}, "ends_in_HSE06": {"start": [{"atom": "H286", "bonds_angstrom": {}}, {"atom": "H287", "bonds_angstrom": {"N4": 1.031}}, {"atom": "N4", "bonds_angstrom": {"H287": 1.031, "Ga19": 1.943, "Ga22": 1.946, "Ga18": 1.95}, "bond_angles_degrees": [105.2, 105.5, 105.6, 113.1, 113.2, 113.3]}], "end": [{"atom": "H286", "bonds_angstrom": {"N4": 1.031}}, {"atom": "H287", "bonds_angstrom": {}}, {"atom": "N4", "bonds_angstrom": {"H286": 1.031, "Ga19": 1.942, "Ga22": 1.946, "Ga18": 1.95}, "bond_angles_degrees": [105.0, 105.5, 105.7, 113.1, 113.2, 113.3]}]}, "near_atoms_in_HSE06_angstrom": {"start": {"H287": [-0.22, -0.26, 0.86], "H286": [-0.09, -0.7, -0.51], "O242": [0.48, 1.72, -0.65], "N4": [-0.21, -0.26, 1.89], "O264": [-2.35, -0.66, -0.57], "O245": [1.55, -1.87, -0.83], "O205": [0.13, -0.32, -2.67], "Al195": [-1.77, -0.3, -2.29], "Al273": [0.38, 1.49, -2.46], "Ga22": [1.59, 0.24, 2.4], "O282": [-1.45, 1.53, -2.02], "Ga19": [-1.56, 1.03, 2.42], "Al280": [2.94, -1.07, -0.12], "Ga18": [-0.67, -2.09, 2.39], "Al223": [0.68, -3.33, -0.24], "Al226": [-2.44, -2.45, -0.18], "Al224": [1.39, -1.65, -2.76], "O190": [-1.02, -3.33, -0.8], "N37": [1.55, 0.23, 4.34], "N34": [-1.54, 1.0, 4.35], "N33": [-0.66, -2.07, 4.33]}, "top, those over 0.1 Å from the start": {"H287": [0.0, 0.0, 0.0], "H286": [0.03, -0.74, 0.08], "N4": [-0.21, -0.27, 2.11]}, "end, those over 0.1 Å from the start": {"H287": [-0.09, -0.72, -0.51], "H286": [-0.22, -0.26, 0.86]}}, "other_routes_in_r²SCAN": ["It came to the given one's energies again."], "run_times": ["r²SCAN relaxation in our DFT code (285 atoms): 92 s on 16 vCPUs (AMD EPYC).", "r²SCAN single point with a search for lower states in our DFT code, 5 runs (284 to 286 atoms): 141 to 289 s each on 16 vCPUs (AMD EPYC, Intel Xeon).", "sketches of the reaction's routes from a model of springs: 4 s on 2 vCPUs (AMD EPYC).", "searches for saddles and their ends with a learned potential, and not DFT (286 atoms): 28 s on one shared H100.", "r²SCAN single point in our DFT code, 4 runs (286 atoms): 88 to 172 s each on 16 vCPUs (AMD EPYC, Intel Xeon).", "r²SCAN relaxation of a reaction's end in our DFT code, 9 runs (284 to 286 atoms): 153 to 595 s each on 16 vCPUs (AMD EPYC, Intel Xeon).", "search of the reaction's routes with the learned potential PET-MAD (286 atoms): 1,635 s on 16 vCPUs (AMD EPYC).", "r²SCAN elastic band in our DFT code, 2 runs (286 atoms): 1,429 to 1,707 s each on 32 vCPUs (Intel Xeon).", "HSE06 relaxation in our DFT code (285 atoms): 342 s on 16 vCPUs (AMD EPYC).", "HSE06 single point with a search for lower states in our DFT code (285 atoms): 611 s on 32 vCPUs (AMD EPYC).", "HSE06 relaxation of a reaction's end in our DFT code, 3 runs (284 to 286 atoms): 19 to 28 s each on one H200.", "HSE06 elastic band in our DFT code (286 atoms): 190 s on one H200.", "HSE06 single point with a search for lower states in our DFT code, 4 runs (284 to 286 atoms): 41 to 50 s each on one H200.", "HISS single point with a search for lower states in our DFT code, 4 runs (284 to 286 atoms): 51 to 71 s each on one H200.", "HISS single point with a search for lower states in our DFT code (285 atoms): 607 s on 32 vCPUs (AMD EPYC).", "RPBE single point with a search for lower states in our DFT code, 5 runs (284 to 286 atoms): 161 to 323 s each on 16 vCPUs (AMD EPYC, Intel Xeon).", "r²SCAN+rVV10 single point with a search for lower states in our DFT code, 5 runs (284 to 286 atoms): 222 to 280 s each on 16 vCPUs (AMD EPYC, Intel Xeon).", "LC-ωPBE single point with a search for lower states in our DFT code, 5 runs (284 to 286 atoms): 69 to 104 s each on one H200.", "r²SCAN displacements of hydrogen in our DFT code, 3 runs (286 atoms): 637 to 1,271 s each on 16 vCPUs (AMD EPYC, Intel Xeon)."]}